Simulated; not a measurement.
{"material": "Sn(100) on Ti-ended Ti₂SC(0001) (211 MAX structure)", "family": "metal films on conducting carbides and nitrides", "design": {"metal": "Sn(100)", "substrate": "Ti2SC(0001):Ti"}, "interface": "Sn(100) on Ti-ended Ti₂SC(0001) (211 MAX structure)", "metal_structure": "β-tin", "model": "A clean film on a clean face, at 0 K. It is strained to a common cell with at least six of its atoms to a layer, and never to a smaller one or a multiple of that, even where the two lattices match, so it usually meets the face at many different sites. The work of adhesion is the work to part them, or twice the metal's surface energy if that is less. The contact angle follows from it by the Young–Dupré equation.", "method": "r²SCAN+rVV10 with PAW at 450 eV, in the DFT code. The learned potential PET-MAD searched for the face's reconstruction and the film's placing, and DFT relaxed the lowest that it found, with the ceramic's lower half held and the film's outer layers rigid. There is no dipole correction. Each material's crystal and surface energy, and an insulator's band edges, were calculated once beforehand, and aren't among this design's timed runs.", "check_against_measurements": {"summary": "The work of adhesion was compared with published wetting, mostly read at second hand (Samsonov 1980, Xiao 1996, Nicholas 1998, Frage 2002, and others). Nearly all is of liquid drops, whose works were divided by 0.78, the median ratio of the liquids' measured tensions to the calculated surface energies. Only six pairs on these crystals were scored, too few for a verdict. Changes between Ag, Cu, Co and Ni on TiN were 0.89 J/m² off, against 1.68 for predicting none. The one change of substrate was 2.7 J/m² off, against a single doubtful angle for Co on ZrN, so the least change is supported only for a change of metal. On TiN and TiC, Ag, Cu, Co and Sn came out 0.5 to 1.2 J/m² too high. Pairs that reacted in the laboratory or were disputed were left out, though some are allowed here, such as Co on TiC. The angle was not scored, and the height is unchecked. Those six are all on the rock salt structure. Two that were found later, Cu on Mo₂C and Ag on Ti₂SnC, were missed by 0.1 and 0.2 J/m². The second was calculated to wet fully, so its value is just twice silver's surface energy. The other structures are unchecked, as are films of Sb, Bi and compounds.", "properties": {"work of adhesion": {"bar": "missed, with an error in a change of 1.30 J/m² where at most 0.45 was allowed, on 4 independent changes where 8 were needed", "least_change_taken_as_resolved": "1.5 J/m²"}}}, "warnings": ["This face's ending names its highest atoms, or an ionic crystal's highest cation, which needn't make up its whole outer plane."], "caution": "Some of these results are doubtful; see the notes after them.", "work_of_adhesion_J_per_m2": 1.19, "work_to_part_J_per_m2": 3.34, "work_to_part_before_sides_relax_J_per_m2": 3.65, "work_to_part_by_PET_MAD_J_per_m2": 3.13, "given_back_as_sides_relax_J_per_m2": {"film": 0.28, "ceramic": 0.03}, "contact_angle_degrees": 0, "metal_surface_energy_J_per_m2": 0.59, "ceramic_surface_energy_mean_of_both_faces_J_per_m2": 2.76, "first_layer_above_highest_ceramic_atom_angstrom": 2.3, "first_layer_to_nearest_ceramic_atom": {"Sn–S": {"least_angstrom": 6.4, "mean_angstrom": 6.46, "film_atoms": 12, "film_atoms_near_the_least": 12, "near_means_within_angstrom": 0.35}, "Sn–Ti": {"least_angstrom": 2.86, "mean_angstrom": 2.92, "film_atoms": 12, "film_atoms_near_the_least": 12, "near_means_within_angstrom": 0.35}, "Sn–C": {"least_angstrom": 3.76, "mean_angstrom": 3.83, "film_atoms": 12, "film_atoms_near_the_least": 12, "near_means_within_angstrom": 0.35}}, "in_the_top_angstrom_of_a_cell_of_the_bare_face": "1 Ti", "area_angstrom2": 115.0, "film_principal_strains": [0.0542, -0.0181], "angle_as_laid_between_film_shortest_in_plane_bond_and_face_shortest_repeat_degrees": 2.2, "k_mesh": [3, 3, 1], "crystals": ["Ti₂SC is indexed in P63/mmc, with a = 3.195 Å, c = 11.201 Å, as DFT relaxed it. It started from the Crystallography Open Database's entry 9008971, which PET-MAD relaxed first."], "structure_relaxed_by_PET_MAD": {"cell_angstrom": [[3.195, -11.069, 0.0], [11.184, -2.767, 0.0], [0.0, 0.0, 31.715]], "elements": ["S", "S", "S", "S", "S", "S", "S", "S", "S", "S", "S", "S", "S", "Ti", "Ti", "Ti", "Ti", "Ti", "Ti", "Ti", "Ti", "Ti", "Ti", "Ti", "Ti", "Ti", "C", "C", "C", "C", "C", "C", "C", "C", "C", "C", "C", "C", "C", "Ti", "Ti", "Ti", "Ti", "Ti", "Ti", "Ti", "Ti", "Ti", "Ti", "Ti", "Ti", "Ti", "S", "S", "S", "S", "S", "S", "S", "S", "S", "S", "S", "S", "S", "Ti", "Ti", "Ti", "Ti", "Ti", "Ti", "Ti", "Ti", "Ti", "Ti", "Ti", "Ti", "Ti", "C", "C", "C", "C", "C", "C", "C", "C", "C", "C", "C", "C", "C", "Ti", "Ti", "Ti", "Ti", "Ti", "Ti", "Ti", "Ti", "Ti", "Ti", "Ti", "Ti", "Ti", "Sn", "Sn", "Sn", "Sn", "Sn", "Sn", "Sn", "Sn", "Sn", "Sn", "Sn", "Sn", "Sn", "Sn", "Sn", "Sn", "Sn", "Sn", "Sn", "Sn", "Sn", "Sn", "Sn", "Sn", "Sn", "Sn", "Sn", "Sn", "Sn", "Sn", "Sn", "Sn", "Sn", "Sn", "Sn", "Sn", "Sn", "Sn", "Sn", "Sn", "Sn", "Sn", "Sn", "Sn", "Sn", "Sn", "Sn", "Sn"], "positions_angstrom": [[11.184, -10.147, 5.5], [7.988, -10.147, 5.5], [4.793, -10.147, 5.5], [9.586, -7.38, 5.5], [6.39, -7.38, 5.5], [3.195, -7.38, 5.5], [7.988, -4.612, 5.5], [4.793, -4.612, 5.5], [1.597, -4.612, 5.5], [6.39, -1.845, 5.5], [3.195, -1.845, 5.5], [11.184, -4.612, 5.5], [12.781, -12.914, 5.5], [9.585, -9.224, 7.004], [6.39, -9.224, 7.004], [3.194, -9.224, 7.004], [7.988, -6.457, 7.004], [4.792, -6.457, 7.004], [12.781, -9.224, 7.004], [6.39, -3.69, 7.004], [3.194, -3.69, 7.004], [11.183, -6.457, 7.004], [7.988, -11.992, 7.004], [1.597, -0.922, 7.004], [9.585, -3.69, 7.004], [11.183, -11.992, 7.004], [12.782, -11.069, 8.258], [9.586, -11.069, 8.258], [6.391, -11.069, 8.258], [11.184, -8.302, 8.258], [7.988, -8.302, 8.258], [4.793, -8.302, 8.258], [9.586, -5.534, 8.258], [6.391, -5.534, 8.258], [3.195, -5.534, 8.258], [7.988, -2.767, 8.258], [4.793, -2.767, 8.258], [1.597, -2.767, 8.258], [14.379, -13.836, 8.258], [11.184, -10.147, 9.351], [7.989, -10.147, 9.351], [4.793, -10.147, 9.351], [9.586, -7.38, 9.351], [6.391, -7.38, 9.351], [3.196, -7.38, 9.351], [7.989, -4.612, 9.351], [4.793, -4.612, 9.351], [1.598, -4.612, 9.351], [6.391, -1.845, 9.351], [3.196, -1.845, 9.351], [11.184, -4.612, 9.351], [12.782, -12.914, 9.351], [9.586, -9.228, 11.059], [6.39, -9.225, 11.06], [3.194, -9.226, 11.059], [7.985, -6.461, 11.058], [4.79, -6.459, 11.062], [12.781, -9.229, 11.06], [6.386, -3.692, 11.06], [3.194, -3.692, 11.06], [11.183, -6.461, 11.057], [7.987, -11.993, 11.06], [1.597, -0.925, 11.058], [9.584, -3.694, 11.057], [11.181, -11.995, 11.059], [11.182, -10.151, 12.741], [7.987, -10.148, 12.743], [4.793, -10.143, 12.739], [9.578, -7.385, 12.736], [6.389, -7.379, 12.745], [3.192, -7.386, 12.746], [7.977, -4.619, 12.735], [4.784, -4.613, 12.746], [1.601, -4.618, 12.741], [6.384, -1.847, 12.744], [3.197, -1.85, 12.74], [11.183, -4.617, 12.751], [12.78, -12.913, 12.735], [12.778, -11.078, 13.887], [9.584, -11.071, 13.885], [6.396, -11.068, 13.881], [11.184, -8.31, 13.878], [7.986, -8.3, 13.886], [4.79, -8.305, 13.888], [9.585, -5.539, 13.876], [6.382, -5.534, 13.886], [3.19, -5.538, 13.89], [7.977, -2.772, 13.873], [4.783, -2.767, 13.89], [1.592, -2.77, 13.885], [-0.002, -0.009, 13.878], [9.589, -9.224, 14.982], [6.391, -9.219, 14.985], [3.194, -9.251, 14.987], [7.996, -6.447, 14.985], [4.786, -6.46, 14.985], [12.781, -9.236, 14.985], [6.373, -3.687, 14.986], [3.174, -3.686, 14.995], [11.182, -6.502, 14.956], [7.993, -11.991, 14.99], [1.63, -0.906, 14.955], [9.544, -3.681, 14.947], [11.178, -12.008, 14.981], [17.454, -15.677, 17.333], [17.542, -21.236, 17.306], [20.745, -21.203, 17.313], [20.728, -15.677, 17.475], [24.026, -21.096, 17.31], [25.574, -24.044, 17.288], [19.148, -18.456, 17.329], [19.153, -24.104, 17.299], [22.388, -23.923, 17.304], [22.417, -18.421, 17.291], [27.078, -21.134, 17.363], [24.025, -15.83, 17.292], [15.773, -18.851, 20.341], [12.811, -13.011, 20.215], [19.156, -24.029, 20.207], [19.167, -18.394, 20.277], [22.488, -23.908, 20.227], [22.228, -18.244, 20.2], [15.0, -15.903, 20.551], [17.644, -21.261, 20.222], [20.758, -21.259, 20.24], [18.04, -15.604, 20.226], [23.855, -20.84, 20.24], [25.472, -24.303, 20.181], [16.183, -16.059, 23.281], [17.781, -21.593, 23.281], [20.976, -20.671, 23.281], [19.379, -15.136, 23.281], [24.172, -19.748, 23.281], [25.77, -25.283, 23.281], [17.781, -18.596, 23.281], [19.379, -24.13, 23.281], [22.574, -23.208, 23.281], [20.977, -17.673, 23.281], [25.77, -22.285, 23.281], [24.172, -16.751, 23.281], [15.384, -19.287, 26.215], [13.787, -13.753, 26.215], [20.178, -23.9, 26.215], [18.58, -18.365, 26.215], [23.373, -22.977, 26.215], [21.775, -17.442, 26.215], [15.385, -16.289, 26.215], [16.982, -21.824, 26.215], [20.178, -20.902, 26.215], [18.58, -15.367, 26.215], [23.373, -19.979, 26.215], [24.971, -25.514, 26.215]]}, "structure_relaxed_by_DFT": {"cell_angstrom": [[3.195, -11.069, 0.0], [11.184, -2.767, 0.0], [0.0, 0.0, 31.715]], "elements": ["S", "S", "S", "S", "S", "S", "S", "S", "S", "S", "S", "S", "S", "Ti", "Ti", "Ti", "Ti", "Ti", "Ti", "Ti", "Ti", "Ti", "Ti", "Ti", "Ti", "Ti", "C", "C", "C", "C", "C", "C", "C", "C", "C", "C", "C", "C", "C", "Ti", "Ti", "Ti", "Ti", "Ti", "Ti", "Ti", "Ti", "Ti", "Ti", "Ti", "Ti", "Ti", "S", "S", "S", "S", "S", "S", "S", "S", "S", "S", "S", "S", "S", "Ti", "Ti", "Ti", "Ti", "Ti", "Ti", "Ti", "Ti", "Ti", "Ti", "Ti", "Ti", "Ti", "C", "C", "C", "C", "C", "C", "C", "C", "C", "C", "C", "C", "C", "Ti", "Ti", "Ti", "Ti", "Ti", "Ti", "Ti", "Ti", "Ti", "Ti", "Ti", "Ti", "Ti", "Sn", "Sn", "Sn", "Sn", "Sn", "Sn", "Sn", "Sn", "Sn", "Sn", "Sn", "Sn", "Sn", "Sn", "Sn", "Sn", "Sn", "Sn", "Sn", "Sn", "Sn", "Sn", "Sn", "Sn", "Sn", "Sn", "Sn", "Sn", "Sn", "Sn", "Sn", "Sn", "Sn", "Sn", "Sn", "Sn", "Sn", "Sn", "Sn", "Sn", "Sn", "Sn", "Sn", "Sn", "Sn", "Sn", "Sn", "Sn"], "positions_angstrom": [[11.184, -10.147, 5.5], [7.988, -10.147, 5.5], [4.793, -10.147, 5.5], [9.586, -7.38, 5.5], [6.39, -7.38, 5.5], [3.195, -7.38, 5.5], [7.988, -4.612, 5.5], [4.793, -4.612, 5.5], [1.597, -4.612, 5.5], [6.39, -1.845, 5.5], [3.195, -1.845, 5.5], [11.184, -4.612, 5.5], [12.781, -12.914, 5.5], [9.585, -9.224, 7.004], [6.39, -9.224, 7.004], [3.194, -9.224, 7.004], [7.988, -6.457, 7.004], [4.792, -6.457, 7.004], [12.781, -9.224, 7.004], [6.39, -3.69, 7.004], [3.194, -3.69, 7.004], [11.183, -6.457, 7.004], [7.988, -11.992, 7.004], [1.597, -0.922, 7.004], [9.585, -3.69, 7.004], [11.183, -11.992, 7.004], [12.782, -11.069, 8.258], [9.586, -11.069, 8.258], [6.391, -11.069, 8.258], [11.184, -8.302, 8.258], [7.988, -8.302, 8.258], [4.793, -8.302, 8.258], [9.586, -5.534, 8.258], [6.391, -5.534, 8.258], [3.195, -5.534, 8.258], [7.988, -2.767, 8.258], [4.793, -2.767, 8.258], [1.597, -2.767, 8.258], [14.379, -13.836, 8.258], [11.184, -10.147, 9.351], [7.989, -10.147, 9.351], [4.793, -10.147, 9.351], [9.586, -7.38, 9.351], [6.391, -7.38, 9.351], [3.196, -7.38, 9.351], [7.989, -4.612, 9.351], [4.793, -4.612, 9.351], [1.598, -4.612, 9.351], [6.391, -1.845, 9.351], [3.196, -1.845, 9.351], [11.184, -4.612, 9.351], [12.782, -12.914, 9.351], [9.584, -9.228, 11.058], [6.39, -9.224, 11.06], [3.194, -9.224, 11.056], [7.982, -6.459, 11.054], [4.789, -6.457, 11.061], [12.78, -9.227, 11.059], [6.384, -3.689, 11.058], [3.194, -3.69, 11.055], [11.181, -6.459, 11.054], [7.986, -11.99, 11.058], [1.596, -0.922, 11.055], [9.582, -3.69, 11.054], [11.181, -11.991, 11.058], [11.18, -10.151, 12.738], [7.986, -10.147, 12.739], [4.792, -10.141, 12.73], [9.574, -7.384, 12.725], [6.384, -7.378, 12.735], [3.191, -7.382, 12.736], [7.971, -4.616, 12.724], [4.782, -4.612, 12.735], [1.599, -4.616, 12.727], [6.384, -1.841, 12.735], [3.197, -1.846, 12.73], [11.18, -4.614, 12.739], [12.779, -12.908, 12.726], [12.779, -11.074, 13.884], [9.584, -11.068, 13.884], [6.387, -11.069, 13.882], [11.181, -8.299, 13.873], [7.983, -8.297, 13.879], [4.788, -8.301, 13.879], [9.576, -5.541, 13.858], [6.378, -5.53, 13.879], [3.186, -5.534, 13.879], [7.98, -2.774, 13.867], [4.779, -2.766, 13.877], [1.594, -2.769, 13.866], [-0.003, -0.002, 13.863], [9.583, -9.219, 14.959], [6.389, -9.21, 14.963], [3.196, -9.249, 14.957], [7.991, -6.443, 14.953], [4.781, -6.455, 14.96], [12.782, -9.229, 14.96], [6.361, -3.677, 14.955], [3.168, -3.68, 14.964], [11.178, -6.48, 14.917], [7.999, -11.998, 14.962], [1.612, -0.915, 14.924], [9.554, -3.689, 14.911], [11.175, -12.006, 14.954], [17.435, -15.672, 17.274], [17.539, -21.253, 17.247], [20.765, -21.18, 17.253], [20.736, -15.672, 17.428], [24.038, -21.034, 17.257], [25.573, -24.039, 17.238], [19.112, -18.431, 17.272], [19.15, -24.112, 17.242], [22.401, -23.919, 17.26], [22.432, -18.404, 17.225], [27.055, -21.097, 17.292], [24.063, -15.874, 17.236], [15.744, -18.835, 20.215], [12.836, -13.072, 20.133], [19.207, -24.015, 20.136], [19.053, -18.401, 20.204], [22.523, -23.803, 20.168], [22.128, -18.207, 20.093], [15.026, -15.879, 20.444], [17.585, -21.319, 20.15], [20.717, -21.186, 20.164], [18.085, -15.547, 20.141], [23.84, -20.738, 20.173], [25.49, -24.353, 20.113], [16.196, -16.067, 23.178], [17.794, -21.602, 23.178], [20.989, -20.679, 23.178], [19.391, -15.144, 23.178], [24.184, -19.757, 23.178], [25.782, -25.291, 23.178], [17.794, -18.604, 23.178], [19.391, -24.138, 23.178], [22.587, -23.216, 23.178], [20.989, -17.681, 23.178], [25.782, -22.293, 23.178], [24.184, -16.759, 23.178], [15.397, -19.295, 26.112], [13.799, -13.761, 26.112], [20.19, -23.908, 26.112], [18.592, -18.373, 26.112], [23.386, -22.985, 26.112], [21.788, -17.45, 26.112], [15.397, -16.298, 26.112], [16.995, -21.832, 26.112], [20.19, -20.91, 26.112], [18.592, -15.375, 26.112], [23.386, -19.987, 26.112], [24.983, -25.522, 26.112]]}, "work_of_adhesion_is_capped": "The calculated work to part is larger than the metal's own work of cohesion, so the work of adhesion is the latter. The work to part is the interface's, and a margin of under about 0.1 J/m² doesn't settle which would break first.", "notes_on_the_results": {"warnings": ["The first layer's atoms have moved sideways against one another by 1.1 Å in rms, so that layer has turned or rearranged under the rest of the film, and the results are for that structure. In PET-MAD this placing takes 3.13 J/m² to part, against a median of 3.12 for all 16.", "Relaxed from where they part, the two sides would give 3.40 J/m². The work to part is less, since a side lies lower when it's relaxed as it was first made."]}, "run_times": ["search of a film's placings with PET-MAD (152 atoms): 126 s on 16 vCPUs (AMD EPYC).", "r²SCAN+rVV10 relaxation of a slab, 5 runs (48 to 152 atoms): 96 to 890 s each on 16 vCPUs (AMD EPYC, Intel Xeon)."]}